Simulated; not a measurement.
{"formula": "LiInAs2O7", "space_group": "C2", "property": "effective masses", "method": {"name": "r²SCAN without spin–orbit coupling or phonons, as the bare bands' conductivity masses, averaged over each edge's carriers at 300 K", "program": "The DFT code and BoltzTraP2 26.3.1", "known_error": "We have no test on bands as narrow as its holes', whose masses depend strongly on the functional, and whose real carriers often hop as small polarons, while in our tests the electrons' masses of 12 semiconductors were 8% off HSE06's."}, "notes": ["A carrier's mass is the harmonic mean over directions.", "The distance to the next band is the least at one k-point, among the states within 0.1 eV of the edge.", "Coordinates of k are in the reciprocal axes of the conventional cell.", "The remaining notes are on the crystal's structure and ground state.", "The gap in r²SCAN is typically 20 to 30% too narrow, by our tests."], "structure": {"cell": {"a": 6.821, "b": 8.671, "c": 4.849, "beta": 103.64}, "sites": [["Li", "2a", 0, 0, 0], ["In", "2a", 0, 0.6217, 0], ["As", "4c", 0.2196, 0.2922, 0.4081], ["O", "2b", 0, 0.2329, 0.5], ["O", "4c", 0.112, 0.8101, 0.2799], ["O", "4c", 0.1986, 0.4599, 0.2387], ["O", "4c", 0.2463, 0.1422, 0.2008]], "relaxed_in": "r²SCAN", "starting_structure": "a calculated one from the Alexandria database"}, "values": {"electron_mass_mₑ": 0.38, "electron_masses_by_direction_mₑ": {"at 19° from [10−1]": 0.35, "along [101]": 0.4, "along b": 0.4}, "electron_density_of_states_mass_mₑ": 0.38, "effective_density_of_conduction_states_at_300_K_per_cm3": 5.9e+18, "conduction_bottom_at": "Γ", "distance_to_the_next_conduction_band_eV": 4.06, "hole_mass_mₑ": 4.2, "hole_masses_by_direction_mₑ": {"normal to the ab plane": 2.8, "along b": 3.3, "along a": 19}, "hole_density_of_states_mass_mₑ": 5.2, "effective_density_of_valence_states_at_300_K_per_cm3": 3e+20, "valence_top_at": "zone-boundary point k = (0, 0, 0.5)", "distance_to_the_next_valence_band_eV": 0.05}, "ground_state": {"method": "r²SCAN", "program": "dft", "energy_above_hull_meV_per_atom": 5, "magnetic_order": "none"}, "run_times": {"this_property": ["r²SCAN single point with band energies, 2 runs (11 atoms, 75 k-points): 11 s (bands at 114 k-points) and 30 s (bands at 124 k-points) on 4 vCPUs.", "r²SCAN single point with band energies, 3 runs (11 atoms, 75 k-points): from 14 s (bands at 320 k-points) to 27 s (bands at 299 k-points) on 16 vCPUs (Intel Xeon), summing to 56 s.", "BoltzTraP2, band interpolation and Boltzmann transport (11 atoms, 5 bands, 497 irreducible k-points): 8 s on 4 vCPUs (Intel Xeon).", "Together these used 18 vCPU-minutes."]}}